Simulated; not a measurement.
{"formula": "ZnSnO3", "space_group": "R-3", "property": "vacancy", "of": {"defect": "O vacancy", "charge": 0}, "method": {"name": "r²SCAN supercell, relaxed in a fixed cell", "program": "dft", "known_error": "In 25 pure metals the vacancy's energy was 0.3 eV from the measured one on average and up to 1.1 eV off, and O's in twelve oxides 0.8 eV and up to 1.9; no alloy or metallic compound was checked, and of magnetic compounds only two oxides, whose O vacancies were 0.3 and 0.9 eV too high."}, "notes": ["It is in a supercell of 80 atoms that repeats every 10.6 Å.", "In the compound the chemical potential of O is at most its element's, and wherever it is lower, the vacancy costs less by as much.", "Only the neutral defect was calculated, though in a crystal with a gap a charged one may cost less.", "The values leave out spin–orbit coupling.", "The remaining notes are on the crystal's structure and ground state.", "A real form can lie above another if it is made at high pressure or temperature. DFT can also misrank two forms, as r²SCAN puts rutile above anatase, and hcp Co above bcc.", "The gap of an oxide of Zn, Cd, In or tetravalent Sn in r²SCAN is often half the real one."], "caution": "The crystal's structure or ground state is in some doubt; see the notes after the results.", "structure": {"cell": {"a": 5.3, "c": 14.058}, "sites": [["Zn", "6c", 0, 0, 0.1351], ["Sn", "6c", 0, 0, 0.3503], ["O", "18f", 0.0074, 0.3061, 0.2519]], "relaxed_in": "r²SCAN", "starting_structure": "a calculated one from the Materials Project"}, "values": {"formation_energy_with_its_atom_put_in_its_element_eV": 4.13, "the_same_with_no_atom_moved_eV": 4.6, "element_as": "O₂ molecules", "change_of_net_moment_muB": 0.0}, "ground_state": {"method": "r²SCAN", "program": "dft", "energy_above_hull_meV_per_atom": 55, "magnetic_order": "none"}, "notes_on_the_results": {"notes": ["Relaxing moves the nearest atoms: 2 Zn by 0.10 to 0.22 Å outwards; 2 Sn by between 0.25 Å inwards and 0.03 Å outwards.", "The crystal's gap in r²SCAN is 2.20 eV, and the vacancy leaves 2.0 electrons in it, about 1.3 eV above the valence band.", "A learned potential (PET-OMat) gave DFT its first guess, and found no other low minimum by pushing the atoms around this vacancy.", "The remaining notes are on the crystal's structure and ground state.", "Another structure of this formula, one from the Materials Project in space group R3c, lies 23 meV per atom below the crystal."]}, "run_times": {"this_property": ["The learned potential PET-OMat, relaxations of a supercell with a vacancy (79 atoms, 1 defect position): 69 s on 16 vCPUs (AMD EPYC).", "r²SCAN relaxation in a fixed cell, 2 runs (9 k-points): 32 s (80 atoms, 5 steps) and 40 s (79 atoms, 7 steps) on 16 vCPUs (AMD EPYC).", "r²SCAN single point, 4 runs (79 atoms): from 20 s (9 k-points) to 42 s (9 k-points, spin-polarised) on 16 vCPUs (AMD EPYC), summing to 2.3 min.", "r²SCAN single point, 2 runs (10 atoms): 5 s (72 k-points) and 6 s (128 k-points) on 4 vCPUs (AMD EPYC).", "Together these used 75 vCPU-minutes.", "Its runs, timed or not, include those on the perfect crystal, but not any shared ones behind its element's energy."]}}